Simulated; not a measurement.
{"material": "amorphous GeO₂ on monolayer MoSe₂", "family": "amorphous insulators on monolayer channels", "design": {"channel": "MoSe2", "host": "Ge", "guest": null, "share": 0.4, "nitrogen": 0}, "what": "one periodic stack of amorphous GeO₂ and monolayer MoSe₂, with two interfaces", "formula": "Mo12Ge45H8O94Se24", "method": "A stack is periodic, with one perfect trigonal prismatic sheet of 12 formula units between the two faces of a film of the insulator. The film was melted and quenched alone by the learned potential PET-MAD, with every mass set to 25 u, and four hydrogens on each face, which extra anions balance (two H₂O in an oxide). Restraints kept it within 21 Å, the anions apart, and each hydrogen on an anion near its face. That potential, with D3's dispersion, laid the sheet on the film and set the stack's height. Then r²SCAN+rVV10 relaxed its atoms for up to about eight steps at Γ, and r²SCAN at one other k-point lined up the sheet and the film's middle by the potentials at their atoms. The insulator's edges are medians over 6 cells of the glass alone, which PET-MAD quenched and r²SCAN relaxed. They are from PBE0 with 1/ε∞ of exact exchange, in one snapshot of PET-MAD's zero-point and 300 K vibrations. The sheet is cut from the 2H crystal, as r²SCAN+rVV10 relaxes that. Its edges are the free sheet's in HSE06, each moved as spin–orbit coupling moves r²SCAN's. The code is our DFT code, but for the crystal, the spin–orbit shifts and the glass's ε∞, which are VASP's.", "check_against_measurements": {"summary": "This method failed its check, against 20 barriers for holes by photoemission on MoS₂ and WS₂ of one or more layers. A change of insulator was 1.31 eV off (root mean square), where 0.5 was allowed and predicting no change gives 1.28. The values were 1.0 eV off, and the worst, one each of TiO₂ and ZnO, 2.5 eV. Three changes of channel on silica were 0.95 eV off, against 0.57. Six conduction edges by internal photoemission were from 0.4 eV too low to 1.4 eV too high. These figures are from before hydrogen was tethered to the anions in the melt. The channel's gap, which the barrier for electrons subtracts, is unchecked, as are the density, the permittivity and the bonds.", "properties": {}}, "caveats": ["The barriers rest on the dipoles of the film's faces, which the potential and the assumed amount of hydrogen set, and the standard errors leave that out. The potential feels no long-range field, and nothing keeps a film unpolarised. So a stack's barriers are for the film's middle, between faces whose own can differ by 2 eV. An insulator that is grown on a sheet may meet it quite differently, and its screening of the sheet's gap isn't included.", "A stack has a gap if r²SCAN gives it over 0.3 eV at its one k-point. The others are averaged in, and the mean is unsound if they are the majority.", "By our own rule, a cell is partly crystallised if its cations' strongest Bragg peak is over half a perfect crystal's. Glassy ones have 0.15 to 0.4 of it, and some lie between.", "The hybrid's gaps of these glasses can miss those of real films by about 2 eV either way. Silica's is 9.9 eV against a measured 8.9 (Afanas'ev and Stesmans, 2000).", "The quick quench leaves defects in some films, such as molecules of water, or silicon with under four anions."], "this_stack": {"electron_barrier_ev": -0.876, "hole_barrier_ev": 5.722, "r2scan_gap_at_one_k_point_ev": 0.145}, "mean_of_all_stacks": {"electron_barrier_ev": 0.182, "hole_barrier_ev": 4.664, "percent_with_a_gap": 81.25}, "partly_crystallised": false, "strongest_bragg_peak_of_the_cations": 0.241, "closest_pair_across_without_hydrogen": {"atoms": "Se–O", "angstrom": 2.98}, "hydrogens_on_no_anion": 0, "oxygens_with_two_or_more_hydrogens": 1, "quench_ps": 14.4, "structure_from_learned_potential": {"lattice_angstrom": [[11.46, 0.0, 0.0], [-5.73, 9.924, 0.0], [0.0, 0.0, 26.978]], "sites_fractional": [["Mo", 0.1833, 0.6915, 0.0669], ["Se", 0.8494, 0.3577, 0.0045], ["Se", 0.8515, 0.3582, 0.1262], ["Mo", 0.3508, 0.0245, 0.0673], ["Se", 0.0174, 0.6921, 0.005], ["Se", 0.0161, 0.6924, 0.1273], ["Mo", 0.1838, 0.1922, 0.0672], ["Se", 0.8494, 0.8576, 0.0053], ["Se", 0.8506, 0.8585, 0.1284], ["Mo", 0.3504, 0.5251, 0.0674], ["Se", 0.0171, 0.1901, 0.005], ["Se", 0.0164, 0.193, 0.1275], ["Mo", 0.5174, 0.8572, 0.068], ["Se", 0.1852, 0.5261, 0.0049], ["Se", 0.1816, 0.5247, 0.1277], ["Mo", 0.5171, 0.3582, 0.0675], ["Se", 0.1855, 0.0264, 0.0062], ["Se", 0.1831, 0.0246, 0.1285], ["Mo", 0.6839, 0.6913, 0.0672], ["Se", 0.3509, 0.359, 0.0062], ["Se", 0.35, 0.3581, 0.129], ["Mo", 0.8503, 0.0244, 0.0668], ["Se", 0.517, 0.6914, 0.0061], ["Se", 0.5175, 0.6903, 0.1289], ["Mo", 0.6832, 0.1908, 0.0665], ["Se", 0.3518, 0.8571, 0.0068], ["Se", 0.3494, 0.8575, 0.129], ["Mo", 0.8505, 0.525, 0.0663], ["Se", 0.5163, 0.1918, 0.0058], ["Se", 0.5169, 0.1909, 0.1282], ["Mo", 0.0166, 0.8588, 0.0664], ["Se", 0.6827, 0.5243, 0.0056], ["Se", 0.6853, 0.5249, 0.1285], ["Mo", 0.0175, 0.3583, 0.0656], ["Se", 0.6826, 0.0231, 0.0057], ["Se", 0.6847, 0.026, 0.1286], ["O", 0.5839, 0.1365, 0.6337], ["Ge", 0.877, 0.573, 0.3394], ["Ge", 0.0458, 0.8614, 0.3161], ["O", 0.6181, 0.351, 0.3952], ["O", 0.8149, 0.9825, 0.7429], ["O", 0.8693, 0.6824, 0.6145], ["O", 0.6257, 0.6525, 0.6628], ["O", 0.6349, 0.46, 0.2713], ["Ge", 0.748, 0.9519, 0.5772], ["Ge", 0.8771, 0.6119, 0.5589], ["O", 0.9143, 0.0113, 0.559], ["O", 0.4636, 0.206, 0.7224], ["Ge", 0.7786, 0.396, 0.4214], ["O", 0.3978, 0.4284, 0.7111], ["O", 0.8119, 0.7465, 0.8657], ["O", 0.1386, 0.3685, 0.4025], ["O", 0.6644, 0.4817, 0.7292], ["Ge", 0.3784, 0.3666, 0.8571], ["O", 0.3319, 0.1183, 0.6333], ["O", 0.4428, 0.5582, 0.5776], ["O", 0.6673, 0.702, 0.7729], ["O", 0.7159, 0.9806, 0.6388], ["O", 0.705, 0.8181, 0.389], ["O", 0.491, 0.5017, 0.3567], ["Ge", 0.2985, 0.5485, 0.2588], ["Ge", 0.3663, 0.6142, 0.5321], ["O", 0.3944, 0.7174, 0.235], ["O", 0.0082, 0.4834, 0.7357], ["Ge", 0.1913, 0.263, 0.3776], ["Ge", 0.9323, 0.3865, 0.6035], ["O", 0.6048, 0.9804, 0.4348], ["Ge", 0.0287, 0.1811, 0.5514], ["O", 0.2313, 0.6321, 0.5534], ["O", 0.2322, 0.0324, 0.4643], ["O", 0.4495, 0.2043, 0.278], ["O", 0.965, 0.5281, 0.2142], ["O", 0.8051, 0.2658, 0.405], ["Ge", 0.6997, 0.1085, 0.6672], ["O", 0.9842, 0.6979, 0.5102], ["O", 0.3353, 0.2787, 0.4076], ["Ge", 0.6497, 0.6613, 0.8368], ["O", 0.1965, 0.2887, 0.3142], ["O", 0.5687, 0.7407, 0.8643], ["O", 0.7693, 0.6335, 0.3563], ["O", 0.6925, 0.5479, 0.5539], ["O", 0.3629, 0.9936, 0.9129], ["O", 0.1481, 0.4139, 0.236], ["Ge", 0.1834, 0.0475, 0.5973], ["O", 0.9081, 0.8869, 0.3068], ["Ge", 0.354, 0.7987, 0.7274], ["O", 0.0521, 0.4875, 0.4735], ["O", 0.2789, 0.6487, 0.6945], ["O", 0.0943, 0.7269, 0.6707], ["O", 0.8631, 0.2495, 0.6776], ["O", 0.8833, 0.7594, 0.7114], ["O", 0.6983, 0.2983, 0.2211], ["O", 0.0983, 0.9483, 0.895], ["O", 0.5356, 0.4643, 0.4671], ["Ge", 0.7113, 0.6505, 0.7178], ["Ge", 0.9835, 0.7872, 0.6596], ["O", 0.4043, 0.4798, 0.2547], ["O", 0.7872, 0.0635, 0.3506], ["Ge", 0.6331, 0.3035, 0.2808], ["O", 0.3138, 0.6987, 0.8747], ["O", 0.9734, 0.526, 0.5626], ["O", 0.2955, 0.0391, 0.8174], ["O", 0.297, 0.2954, 0.8005], ["O", 0.6764, 0.0158, 0.537], ["Ge", 0.5413, 0.5281, 0.2934], ["O", 0.5444, 0.3813, 0.6378], ["O", 0.3919, 0.9318, 0.6865], ["O", 0.9155, 0.5464, 0.4], ["O", 0.1231, 0.3065, 0.7202], ["O", 0.926, 0.2434, 0.7888], ["Ge", 0.0638, 0.277, 0.2773], ["Ge", 0.2726, 0.3919, 0.7552], ["O", 0.9569, 0.3106, 0.3119], ["O", 0.0226, 0.8233, 0.8011], ["Ge", 0.1074, 0.5862, 0.686], ["O", 0.0552, 0.2356, 0.4908], ["O", 0.0498, 0.9499, 0.6378], ["O", 0.2213, 0.7761, 0.476], ["O", 0.4945, 0.7985, 0.7528], ["O", 0.9729, 0.0383, 0.8372], ["O", 0.5533, 0.4877, 0.8491], ["O", 0.3006, 0.4826, 0.4891], ["O", 0.9985, 0.6933, 0.299], ["Ge", 0.106, 0.632, 0.5106], ["O", 0.6332, 0.706, 0.2892], ["Ge", 0.8716, 0.0726, 0.8003], ["Ge", 0.6013, 0.2834, 0.6074], ["O", 0.6996, 0.9943, 0.8218], ["O", 0.3501, 0.9088, 0.2784], ["Ge", 0.1368, 0.3983, 0.4652], ["O", 0.0969, 0.0896, 0.3881], ["Ge", 0.236, 0.5347, 0.8516], ["Ge", 0.3448, 0.0474, 0.3033], ["Ge", 0.509, 0.3677, 0.702], ["Ge", 0.9767, 0.3173, 0.7289], ["O", 0.1746, 0.1885, 0.5766], ["O", 0.2777, 0.6188, 0.3152], ["Ge", 0.3495, 0.0586, 0.6905], ["Ge", 0.7998, 0.223, 0.3411], ["O", 0.7565, 0.4119, 0.4859], ["O", 0.7987, 0.4093, 0.3161], ["O", 0.4866, 0.7589, 0.5018], ["Ge", 0.1966, 0.0157, 0.4014], ["Ge", 0.6469, 0.9439, 0.7589], ["O", 0.2416, 0.7894, 0.7733], ["Ge", 0.5028, 0.406, 0.4042], ["O", 0.2786, 0.5272, 0.7883], ["Ge", 0.6124, 0.41, 0.5084], ["O", 0.0647, 0.4676, 0.8611], ["O", 0.9333, 0.2496, 0.5777], ["Ge", 0.7561, 0.7706, 0.3358], ["O", 0.6354, 0.0711, 0.7273], ["Ge", 0.2731, 0.0548, 0.8804], ["O", 0.1758, 0.9953, 0.2847], ["O", 0.6961, 0.7828, 0.5691], ["O", 0.3508, 0.228, 0.8938], ["O", 0.1944, 0.983, 0.7223], ["Ge", 0.3916, 0.788, 0.295], ["Ge", 0.9694, 0.8842, 0.8503], ["O", 0.3456, 0.0569, 0.3684], ["Ge", 0.6091, 0.6298, 0.5984], ["Ge", 0.1869, 0.9067, 0.7792], ["Ge", 0.5447, 0.9306, 0.4943], ["O", 0.5332, 0.2703, 0.5477], ["Ge", 0.2728, 0.9346, 0.5015], ["O", 0.6446, 0.1675, 0.3106], ["O", 0.073, 0.465, 0.6411], ["O", 0.4457, 0.0017, 0.5097], ["Ge", 0.6485, 0.9333, 0.3799], ["O", 0.0816, 0.853, 0.379], ["O", 0.508, 0.8595, 0.3418], ["O", 0.2998, 0.4457, 0.8858], ["O", 0.196, 0.9335, 0.5582], ["O", 0.9823, 0.1272, 0.2438], ["O", 0.7786, 0.3846, 0.6121], ["H", 0.9547, 0.0499, 0.2656], ["H", 0.7012, 0.2159, 0.2195], ["H", 0.9903, 0.5919, 0.2411], ["H", 0.8787, 0.452, 0.2236], ["H", 0.3376, 0.904, 0.9012], ["H", 0.4095, 0.7263, 0.8758], ["H", 0.0115, 0.3967, 0.8376], ["H", 0.6195, 0.837, 0.8562]]}, "structure_after_r2scan": {"lattice_angstrom": [[11.46, 0.0, 0.0], [-5.73, 9.924, 0.0], [0.0, 0.0, 26.978]], "sites_fractional": [["Mo", 0.2296, 0.7232, 0.0686], ["Se", 0.8965, 0.3903, 0.0059], ["Se", 0.8965, 0.3894, 0.1287], ["Mo", 0.3967, 0.0567, 0.0677], ["Se", 0.0642, 0.7239, 0.0063], ["Se", 0.063, 0.725, 0.1295], ["Mo", 0.2301, 0.2245, 0.0679], ["Se", 0.8956, 0.8897, 0.0063], ["Se", 0.8973, 0.8906, 0.1297], ["Mo", 0.3967, 0.5569, 0.0684], ["Se", 0.0632, 0.2233, 0.0059], ["Se", 0.0635, 0.224, 0.1295], ["Mo", 0.5642, 0.8896, 0.0691], ["Se", 0.2304, 0.5574, 0.0065], ["Se", 0.2285, 0.5556, 0.1297], ["Mo", 0.5634, 0.3899, 0.0679], ["Se", 0.2304, 0.0584, 0.0068], ["Se", 0.2299, 0.0571, 0.1295], ["Mo", 0.73, 0.7231, 0.0683], ["Se", 0.3974, 0.3918, 0.0065], ["Se", 0.3969, 0.3898, 0.1299], ["Mo", 0.8971, 0.0571, 0.068], ["Se", 0.5634, 0.7234, 0.007], ["Se", 0.5636, 0.7225, 0.1305], ["Mo", 0.7292, 0.2235, 0.0675], ["Se", 0.398, 0.8884, 0.0079], ["Se", 0.3965, 0.8907, 0.1302], ["Mo", 0.8974, 0.5572, 0.0679], ["Se", 0.5625, 0.2232, 0.0058], ["Se", 0.5621, 0.2227, 0.1292], ["Mo", 0.0632, 0.8908, 0.0675], ["Se", 0.7302, 0.557, 0.0065], ["Se", 0.7305, 0.556, 0.1299], ["Mo", 0.0632, 0.3897, 0.0675], ["Se", 0.7293, 0.0558, 0.0066], ["Se", 0.7312, 0.0585, 0.1299], ["O", 0.567, 0.1292, 0.6281], ["Ge", 0.8686, 0.5749, 0.3441], ["Ge", 0.0368, 0.8664, 0.3198], ["O", 0.6094, 0.3521, 0.4034], ["O", 0.807, 0.9715, 0.7344], ["O", 0.8423, 0.6488, 0.6185], ["O", 0.6168, 0.6484, 0.6639], ["O", 0.6217, 0.4444, 0.2718], ["Ge", 0.7362, 0.9387, 0.5706], ["Ge", 0.849, 0.5652, 0.5647], ["O", 0.9045, 0.9969, 0.5564], ["O", 0.4515, 0.1938, 0.7207], ["Ge", 0.7746, 0.4039, 0.427], ["O", 0.3815, 0.4135, 0.7063], ["O", 0.8001, 0.7478, 0.8648], ["O", 0.1378, 0.3774, 0.4056], ["O", 0.6485, 0.4702, 0.7291], ["Ge", 0.3694, 0.3597, 0.8537], ["O", 0.3129, 0.106, 0.6331], ["O", 0.4305, 0.5563, 0.5829], ["O", 0.6611, 0.6993, 0.7718], ["O", 0.6975, 0.9728, 0.6308], ["O", 0.6697, 0.8017, 0.3865], ["O", 0.4797, 0.4957, 0.3536], ["Ge", 0.2828, 0.5394, 0.2581], ["Ge", 0.3545, 0.6054, 0.5358], ["O", 0.3671, 0.7071, 0.2329], ["O", 0.9986, 0.4757, 0.7311], ["Ge", 0.1841, 0.2662, 0.3804], ["Ge", 0.9201, 0.3645, 0.6063], ["O", 0.5403, 0.9407, 0.4271], ["Ge", 0.0167, 0.1668, 0.5486], ["O", 0.2299, 0.6387, 0.5571], ["O", 0.2442, 0.0369, 0.4648], ["O", 0.4502, 0.1822, 0.2706], ["O", 0.0033, 0.5535, 0.2227], ["O", 0.8005, 0.2718, 0.4137], ["Ge", 0.6796, 0.0965, 0.6609], ["O", 0.9586, 0.6674, 0.5181], ["O", 0.3297, 0.2854, 0.4106], ["Ge", 0.6388, 0.6582, 0.8361], ["O", 0.1853, 0.2834, 0.3168], ["O", 0.5519, 0.7338, 0.8612], ["O", 0.7556, 0.6296, 0.3613], ["O", 0.6657, 0.5327, 0.5572], ["O", 0.3574, 0.9933, 0.9122], ["O", 0.1297, 0.4021, 0.239], ["Ge", 0.1647, 0.0322, 0.5969], ["O", 0.8956, 0.8886, 0.3139], ["Ge", 0.3442, 0.7895, 0.7241], ["O", 0.0339, 0.4738, 0.4822], ["O", 0.2731, 0.6427, 0.6892], ["O", 0.0858, 0.7142, 0.6656], ["O", 0.8407, 0.2479, 0.6696], ["O", 0.8754, 0.7421, 0.7122], ["O", 0.7217, 0.2973, 0.2284], ["O", 0.088, 0.9477, 0.8943], ["O", 0.5279, 0.4803, 0.4662], ["Ge", 0.7015, 0.6407, 0.7178], ["Ge", 0.9668, 0.7663, 0.658], ["O", 0.3912, 0.473, 0.2524], ["O", 0.7791, 0.0651, 0.3626], ["Ge", 0.6316, 0.2947, 0.2822], ["O", 0.2918, 0.6843, 0.8677], ["O", 0.9838, 0.5267, 0.5776], ["O", 0.2834, 0.0261, 0.8167], ["O", 0.2916, 0.2866, 0.7963], ["O", 0.6752, 0.9994, 0.5245], ["Ge", 0.5297, 0.5177, 0.2898], ["O", 0.5352, 0.3722, 0.6369], ["O", 0.3821, 0.9246, 0.6842], ["O", 0.9099, 0.5545, 0.4057], ["O", 0.1073, 0.2852, 0.7166], ["O", 0.9089, 0.2306, 0.7795], ["Ge", 0.0477, 0.2699, 0.2817], ["Ge", 0.2578, 0.3764, 0.7512], ["O", 0.9529, 0.309, 0.3217], ["O", 0.0124, 0.806, 0.8027], ["Ge", 0.1016, 0.5755, 0.6809], ["O", 0.0401, 0.221, 0.4883], ["O", 0.0299, 0.9287, 0.636], ["O", 0.1964, 0.7625, 0.4776], ["O", 0.4851, 0.788, 0.7482], ["O", 0.9727, 0.0318, 0.8275], ["O", 0.5431, 0.4836, 0.8457], ["O", 0.2776, 0.4624, 0.4984], ["O", 0.9852, 0.6972, 0.3034], ["Ge", 0.0929, 0.6239, 0.517], ["O", 0.6308, 0.6946, 0.2855], ["Ge", 0.8671, 0.0627, 0.7919], ["Ge", 0.5789, 0.2726, 0.601], ["O", 0.6967, 0.9822, 0.8148], ["O", 0.3016, 0.8799, 0.2877], ["Ge", 0.1213, 0.3897, 0.4686], ["O", 0.0922, 0.0939, 0.394], ["Ge", 0.2174, 0.5199, 0.846], ["Ge", 0.3318, 0.0426, 0.3023], ["Ge", 0.4957, 0.3556, 0.7008], ["Ge", 0.9681, 0.3108, 0.7211], ["O", 0.1597, 0.1752, 0.5765], ["O", 0.2798, 0.6117, 0.3173], ["Ge", 0.3332, 0.0462, 0.6899], ["Ge", 0.794, 0.2246, 0.3499], ["O", 0.7436, 0.4174, 0.4917], ["O", 0.7906, 0.4099, 0.3231], ["O", 0.475, 0.7403, 0.5012], ["Ge", 0.1989, 0.0253, 0.4026], ["Ge", 0.6401, 0.9309, 0.7527], ["O", 0.2312, 0.7768, 0.7702], ["Ge", 0.4968, 0.4126, 0.4039], ["O", 0.2587, 0.5112, 0.7822], ["Ge", 0.5896, 0.4087, 0.5068], ["O", 0.0457, 0.4509, 0.8547], ["O", 0.9213, 0.2355, 0.5745], ["Ge", 0.7389, 0.7609, 0.3364], ["O", 0.6266, 0.0593, 0.7218], ["Ge", 0.2636, 0.0493, 0.88], ["O", 0.163, 0.0023, 0.2873], ["O", 0.6881, 0.7706, 0.569], ["O", 0.3453, 0.2239, 0.8904], ["O", 0.1793, 0.9676, 0.7221], ["Ge", 0.3735, 0.7789, 0.2929], ["Ge", 0.9612, 0.8782, 0.849], ["O", 0.3448, 0.0754, 0.3668], ["Ge", 0.5994, 0.6189, 0.5993], ["Ge", 0.175, 0.8924, 0.7795], ["Ge", 0.5257, 0.9091, 0.4902], ["O", 0.5025, 0.2614, 0.5432], ["Ge", 0.2626, 0.9241, 0.5018], ["O", 0.6379, 0.168, 0.3203], ["O", 0.0658, 0.4351, 0.6442], ["O", 0.4312, 0.9766, 0.515], ["Ge", 0.6245, 0.9248, 0.3756], ["O", 0.0845, 0.8613, 0.3817], ["O", 0.5251, 0.8786, 0.3228], ["O", 0.2844, 0.4347, 0.8801], ["O", 0.1814, 0.9224, 0.5573], ["O", 0.9543, 0.1209, 0.249], ["O", 0.76, 0.3722, 0.5956], ["H", 0.9272, 0.0426, 0.27], ["H", 0.7115, 0.2091, 0.2239], ["H", 0.0021, 0.6224, 0.2429], ["H", 0.9235, 0.4704, 0.2321], ["H", 0.3184, 0.8966, 0.9088], ["H", 0.3866, 0.7134, 0.873], ["H", 0.991, 0.3816, 0.831], ["H", 0.6051, 0.8308, 0.8552]]}, "definitions": "The barrier for holes is the channel's valence edge less the insulator's, and that for electrons is the insulator's conduction edge less the channel's. By our own rule, the glass's valence edge passes over one filled level for every 20 anions, which in oxides usually puts it 0.2 to 0.7 eV under the highest, and with nitrogen can put it further. Its conduction edge passes over up to as many empty levels that are spread over fewer than ten atoms.", "run_times": ["r²SCAN and HSE06 on the channel in our DFT code, 2 runs (3 to 12 atoms): 10 to 58 s each on 16 vCPUs (AMD EPYC).", "melt, quench and vibrations of the glass with PET-MAD, 6 runs (114 atoms): 2,234 to 2,953 s each on 4 vCPUs (AMD EPYC).", "r²SCAN relaxation of the glass in our DFT code, 6 runs (114 atoms): 148 to 634 s each on 16 vCPUs (AMD EPYC, Intel Xeon).", "levels of the glass in our DFT code, once with HSE06 and twice with dielectric-dependent PBE0, 6 runs (114 atoms): 408 to 4,064 s each on 16 vCPUs (AMD EPYC, Intel Xeon).", "melt and quench of the film with PET-MAD, 16 runs (147 atoms): 1,257 to 2,269 s each on 4 vCPUs (AMD EPYC, Intel Xeon).", "relaxation of the sheet on the film with PET-MAD and D3, 16 runs (183 atoms): 307 to 753 s each on 4 vCPUs (AMD EPYC, Intel Xeon).", "r²SCAN+rVV10 relaxation of the stack in our DFT code, 16 runs (183 atoms): 97 to 170 s each on 16 vCPUs (AMD EPYC)."]}